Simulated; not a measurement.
{"formula": "PrAsSe", "space_group": "P4/nmm", "property": "Seebeck coefficient against doping and temperature", "of": {"carriers": "electrons"}, "method": {"name": "Boltzmann equation at a constant relaxation time, on HSE06's bands without spin–orbit coupling, as our own script fitted them to its levels and r²SCAN's", "program": "Our DFT code and BoltzTraP2 26.3.1", "known_error": "In our tests on five undoped semimetals at 300 K, it had the wrong sign in two, and missed the measured coefficients by 8 to 79 μV/K, while it gave another, Fe₂VAl, a false gap of about 1 eV. In later tests with our DFT code on ScAs and WSi₂, whose bands overlap by over 1 eV, it had the right signs, and missed their small coefficients by up to 7 μV/K. Our only test on a doped crystal whose bands overlap by over 0.1 eV in r²SCAN was Cu₃SbSe₄, which is really a semiconductor, and there it missed measured coefficients by up to 370 μV/K. Those tests were with spin–orbit coupling."}, "notes": ["BoltzTraP2 interpolated the bands from 661 k-points that symmetry leaves distinct, and misses further points near the edges by about 20 meV.", "Each mass is that of one parabolic band with as many electrons and the same conductivity or Seebeck coefficient. Those are of the electrons alone, and count the undoped crystal's own among them.", "While one sign of carrier conducts, the coefficient depends on how the relaxation time changes with energy, and not on its length. The second set of values has scattering in proportion to the density of states, which in doped crystals missed measurements by more, nearly always falling short, and sometimes had the wrong sign. Among undoped semimetals it had the measured sign in CoSi, NbP, NbAs, TaAs and ScAs, but on r²SCAN's bands not in Fe₂VAl.", "Doping only moves the Fermi level in the static crystal's bands, which is crude at 10²¹ per cm³. Phonon drag and polarons are left out, and whether the crystal can be so doped or so heated isn't calculated.", "The remaining notes are on the crystal's structure and ground state.", "A real form can lie above another if it is made at high pressure or temperature. DFT can also misrank two forms, as r²SCAN puts rutile above anatase, and hcp Co above bcc.", "Pr is calculated as trivalent, with its 4f electrons held in the core, so their moment and levels are left out. Its PAW file is pslibrary's, regenerated with an added f projector that was set by agreement with VASP."], "caution": "Some of these results are doubtful; see the notes after them.", "values": {"seebeck_coefficient_microvolt_per_K": null}, "structure": {"origin_choice": 2, "cell": {"a": 4.028, "c": 9.133}, "sites": [["Pr", "2c", 0.25, 0.25, 0.2781], ["As", "2a", 0.75, 0.25, 0], ["Se", "2c", 0.25, 0.25, 0.6247]], "relaxed_in": "r²SCAN", "starting_structure": "a calculated one from the Materials Project"}, "ground_state": {"method": "r²SCAN", "program": "our DFT code", "energy_above_hull_meV_per_atom": 37, "magnetic_order_without_4f_moments": "none"}, "notes_on_the_results": {"notes": ["The interpolation misses further points near the edges by about 20 meV, which is more than our check allows. So the figures are only a guide, and aren't counted as this crystal's values.", "The bands are r²SCAN's, corrected by a fit to HSE06's own levels at 80 k-points. Near the edges the fit misses a point that is left out of it by about 16 meV, on average.", "The bands have an overlap of 0.32 eV, against an overlap of 0.30 eV in r²SCAN. A narrow gap or an overlap can change much with the method, and these results with it. The 4f electrons of Pr are held in the core. That leaves out their moments, which would scatter the carriers, and their levels, which may lie in the gap and trap them.", "Within 0.3 eV of their bottom, the conduction bands have minima at a point near k = (0.47, 0, 0) (4 valleys), at a point near k = (0.46, 0, 0.15) (8 valleys, 0.06 eV higher), at a point near k = (0.34, 0.09, 0) (8 valleys, 0.16 eV higher) and at a point near k = (0.37, 0.07, 0.06) (16 valleys, 0.17 eV higher). Here k is in the reciprocal axes of the conventional cell. Near the valence band's top the fit misses one of HSE06's own levels by 54 meV. Valleys with a barrier of under 15 meV between them count as one.", "These bands leave out spin–orbit coupling, which our DFT code can't give with the PAW files that we made to hold 4f in the core. It would change the coefficient wherever it splits or moves a band's edge. In VASP's r²SCAN, the bands have an overlap of 0.30 eV with it, and an overlap of 0.25 eV without.", "If the real crystal has a gap, even HSE06 may leave it too narrow or closed, since the structure was relaxed without one, which can move the bonds that set it.", "The undoped crystal's own electrons and holes change the coefficient by 10 μV/K or more up to 10²⁰ per cm³ at 300 K, up to 10²⁰ at 600 K and up to 10²¹ at 900 K, and the second set's often at heavier doping and lower temperature too. Those values, of which some even have their sign reversed, hang on the overlap, and on giving electrons and holes the same relaxation time.", "The undoped values hang on the overlap, and the coefficient above all on the assumption that electrons and holes have the same relaxation time. At 300 and 900 K the two sets disagree even in its sign, so the bands alone don't settle it.", "The values without an axis are for grains of all orientations side by side. It can conduct under 5% as well along c as it does at best, so the coefficient there is of little use, and a few carriers of the other sign can set it.", "The highest power factor is sought among the dopings of 10¹⁷ to 10²¹ per cm³ that give the coefficient the carriers' own sign, and leave the Fermi level within 0.5 eV of the overlap. At 300, 600 and 900 K its coefficient is under 100 μV/K in size, so the carriers' own conduction of heat would leave a poor thermoelectric.", "The remaining notes are on the crystal's structure and ground state.", "The crystal lies 37 meV per atom above another structure of this formula, one built by analogy with a form of CeAsSe, in space group Pnma."]}, "run_times": {"this_property": ["Our DFT code, r²SCAN single point with band energies, 7 runs (6 atoms, 128 k-points): from 8 s (bands at 12 k-points) to 26 s (bands at 257 k-points) on 4 vCPUs (Intel Xeon), summing to 1.7 min.", "Our DFT code, r²SCAN single point with band energies (6 atoms, 128 k-points, bands at 275 k-points): 5 s on 16 vCPUs (AMD EPYC).", "Gaussian-process model of a hybrid's correction to the bands, 4 runs: 2 to 3 s each on 4 vCPUs (AMD EPYC), summing to 10 s.", "Our DFT code, HSE06 single point with band energies, 3 runs (6 atoms, 75 k-points, light settings): from 2.7 min (bands at 20 k-points) to 4.8 min (bands at 28 k-points) on 16 vCPUs (Intel Xeon), summing to 12 min.", "BoltzTraP2, band interpolation and Boltzmann transport (6 atoms, 6 bands, 661 irreducible k-points): 21 s on 4 vCPUs (AMD EPYC).", "BoltzTraP2, band interpolation and search for valleys (6 atoms, 6 bands, 661 irreducible k-points): 21 s on 4 vCPUs (AMD EPYC).", "Together these used 3.3 vCPU-hours."]}}